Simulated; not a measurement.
{"formula": "Fe3PdSb8", "space_group": "P2/m", "property": "electric field gradients and quadrupole couplings", "method": {"name": "r²SCAN", "program": "our DFT code", "known_error": "In our tests on 74 crystals, none a known magnet or with a U, 83 quadrupole couplings lay typically 10% from the measured ones, but small ones can be far off, and in four salts with nearly degenerate d orbitals Fe's Mössbauer splittings were mostly 1.6 to 3 times too large."}, "notes": ["The gradients are for atoms at rest. Vzz is the tensor's principal value of largest size. A coupling is the size of eQVzz/h, for the isotope's tabulated quadrupole moment Q (Stone, IAEA, INDC(NDS)-0833, 2021). A site's number counts its element's sites in the structure's order.", "Spin–orbit coupling is left out, which can move the gradients at and beside Sb. In our tests it moved some heavy elements' by next to nothing, and Bi's in Bi₂Se₃ by over half.", "The gradient at Pd is what is left of large parts that cancel. In our repeats of gradients over 0.3 × 10²¹ V/m² that passed our other checks, our DFT code's and VASP's sizes differed by over a quarter at 3 of 36 sites of Pd and 12 of 55 of Pt.", "The gradients are those of the magnetic state, whose order, uneven filling of the orbitals or slight distortion can give a site a gradient or an asymmetry that the structure's symmetry forbids. Where it makes a site's atoms differ, the largest is given. An NQR line leaves out the hyperfine field of that order, which would split it.", "The remaining notes are on the crystal's structure and ground state.", "r²SCAN puts the magnetic metals Cr, Fe and Co too low in energy beside many of their compounds, so one that has been made can seem unstable, most of all where that element is among its competing phases.", "r²SCAN can give a metal moments that are too large, or that the real one lacks, and can choose the wrong order."], "caution": "Some of these results are doubtful; see the notes after them.", "values": {"sites": {"Fe1": {"Vzz_1e21_V_per_m2": 4.04, "asymmetry": 0.09}, "Fe2": {"Vzz_1e21_V_per_m2": 6.44, "asymmetry": 0.88}, "Pd": {"Vzz_1e21_V_per_m2": -3.99, "asymmetry": 0.91, "isotope": "105Pd", "quadrupole_coupling_size_MHz": 63.7, "highest_NQR_line_MHz": 17.1}, "Sb1": {"Vzz_1e21_V_per_m2": -15.6, "asymmetry": 0.35, "Vzz_axis": "at 43° to its shortest bond (to Fe)", "isotope": "121Sb", "quadrupole_coupling_size_MHz": 205, "highest_NQR_line_MHz": 60.0}, "Sb2": {"Vzz_1e21_V_per_m2": -20.2, "asymmetry": 0.11, "Vzz_axis": "at 45° to its shortest bond (to Fe)", "isotope": "121Sb", "quadrupole_coupling_size_MHz": 265, "highest_NQR_line_MHz": 79.4}, "Sb3": {"Vzz_1e21_V_per_m2": -23.1, "asymmetry": 0.09, "Vzz_axis": "towards a neighbouring Fe", "isotope": "121Sb", "quadrupole_coupling_size_MHz": 303, "highest_NQR_line_MHz": 90.8}, "Sb4": {"Vzz_1e21_V_per_m2": -22.2, "asymmetry": 0.64, "Vzz_axis": "towards a neighbouring Fe", "isotope": "121Sb", "quadrupole_coupling_size_MHz": 292, "highest_NQR_line_MHz": 82.0}}}, "structure": {"cell": {"a": 5.711, "b": 3.428, "c": 13.122, "beta": 89.89}, "sites": [["Fe", "1a", 0, 0, 0], ["Fe", "2n", 0.4996, 0.5, 0.7517], ["Pd", "1c", 0, 0, 0.5], ["Sb", "2m", 0.1994, 0, 0.6876], ["Sb", "2m", 0.2039, 0, 0.1791], ["Sb", "2n", 0.305, 0.5, 0.9282], ["Sb", "2n", 0.3199, 0.5, 0.4242]], "relaxed_in": "r²SCAN", "starting_structure": "a calculated one, made by putting other elements into a structure from the Materials Project or the Crystallography Open Database and relaxing it with the learned potential PET-OMat"}, "ground_state": {"method": "r²SCAN", "program": "our DFT code", "energy_above_hull_meV_per_atom": 58, "magnetic_order": "antiferromagnetic", "kind_of_order_is_decided_in_this_method": false}, "notes_on_the_results": {"notes": ["By Löwdin's projections, Sb2's p orbital along the axis of Vzz holds 1.27 electrons, and the two across it 1.07 each on average; Sb3's p orbital along the axis of Vzz holds 1.26 electrons, and the two across it 1.06 each on average; Sb4's p orbital along the axis of Vzz holds 1.22 electrons, and the two across it 1.03 each on average. These counts move charge from anions to cations, so they compare only between sites with like neighbours, and to about 0.03 electron. In our tests such counts followed large changes of a gradient, but not always those of about 10%.", "At Fe1, Fe2 and Pd, a coarser mesh of k-points may change the gradient by up to a quarter, or by 0.04 × 10²¹ V/m² where it is small.", "Where the asymmetry is near 1, Vzz's sign and axis say little.", "The remaining notes are on the crystal's structure and ground state.", "The magnetic order is undecided, since the lowest states are too close to rank with confidence."]}, "run_times": {"this_property": ["Our DFT code, r²SCAN single point with electric field gradients, 2 runs (24 atoms, spin-polarised): 99 s (180 k-points) and 2.8 min (360 k-points) on 16 vCPUs (AMD EPYC).", "Our DFT code, r²SCAN single point (24 atoms, 192 k-points, spin-polarised): 2.6 min on 16 vCPUs (AMD EPYC).", "Together these used 1.9 vCPU-hours."]}}